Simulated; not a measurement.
{"formula": "Y3SeS2", "space_group": "P-3m1", "property": "plasma frequency and Fermi velocity", "method": {"name": "r²SCAN", "program": "The DFT code and BoltzTraP2 26.3.1", "known_error": "In our tests on 28 metals, its plasma frequencies missed the measured ones by 13% in the median and were mostly too high, most of all in the magnets Fe and FeSn, at 1.7 and 2.6 times the measured."}, "notes": ["BoltzTraP2 interpolated the bands from 449 irreducible k-points. The sums over the Fermi surface are at 300 K, without spin–orbit coupling. The plasma frequency is Drude's, unscreened. All electrons are taken to have one mean free path λ, which isn't calculated. Correlations that make electrons heavier are left out."], "values": {"plasma_frequency_eV": 5.27, "rms_fermi_velocity_1e5_m_per_s": 7.03, "resistivity_times_mean_free_path_1e-16_ohm_m2": 13.6, "lowest_plasma_frequency_eV": 5.26, "highest_plasma_frequency_eV": 5.27, "resistivity_times_mean_free_path_along_best_axis_1e-16_ohm_m2": 13.5, "resistivity_times_mean_free_path_along_worst_axis_1e-16_ohm_m2": 13.9}, "structure": {"cell": {"a": 3.957, "c": 9.736}, "sites": [["Y", "1a", 0, 0, 0], ["Y", "2d", "1/3", "2/3", 0.318], ["Se", "1b", 0, 0, 0.5], ["S", "2d", "1/3", "2/3", 0.8385]], "relaxed_in": "r²SCAN", "starting_structure": "a calculated one from the Open Quantum Materials Database"}, "ground_state": {"method": "r²SCAN", "program": "dft", "energy_above_hull_meV_per_atom": 13, "magnetic_order": "none"}, "notes_on_the_results": {"notes": ["The plasma frequency is 5.27 eV in the ab plane and 5.26 along c, with a root mean square of 5.27. On their own k-mesh, these sums have 0.47 states per eV and atom at the Fermi level.", "The resistivity times λ is 13.5 × 10⁻¹⁶ Ω m² in the ab plane and 13.9 along c, with a harmonic mean of 13.6."]}, "run_times": {"this_property": ["r²SCAN single point with band energies, 2 runs (6 atoms, 400 k-points): 10 s (bands at 69 k-points) and 12 s (bands at 204 k-points) on 4 vCPUs (AMD EPYC).", "r²SCAN single point with band energies, 3 runs (6 atoms, 400 k-points): from 8 s to 12 s (both of those: bands at 320 k-points) on 16 vCPUs (AMD EPYC), summing to 28 s.", "BoltzTraP2, band interpolation and Boltzmann transport, 3 runs (6 atoms): from 8 s (6 bands, 69 irreducible k-points) to 8 s (6 bands, 449 irreducible k-points) on 4 vCPUs (AMD EPYC), summing to 24 s.", "Together these used 11 vCPU-minutes."]}}